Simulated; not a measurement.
{"formula": "CsTl2MoCl6", "space_group": "P2_1/c", "property": "relaxed structure and formation energy", "method": {"name": "r²SCAN+U+rVV10 (U = 2.7 eV on Mo)", "program": "our DFT code", "known_error": "On oxides and halides with a U in our tests, it missed measured formation enthalpies by 0.03 eV per atom and volumes by 2% on average. Its competing phases and elements may have used any of our builds. Put on one zero, their energies agreed within 0.13 meV per atom in nine of ten, but about one magnetic run in fifty ended in another state."}, "notes": ["The values with spin–orbit coupling rest on a further run, with no atom moved and the spins started along c. All the others leave it out. In our tests on six compounds, our DFT code and VASP differed by 0.01 eV per atom on average in the coupling's effect on the formation energy.", "The hull is built from a list of measured and predicted phases of these elements, in the same method. Most of those were relaxed by a learned potential and then loosely by DFT, which in a few left the potential's cell as it was.", "The energies of the metals with a U, and of O₂, F₂ and Cl₂, each have a shift that is fitted to measured formation enthalpies.", "A label such as Cl1 counts that element's sites, in the structure's order.", "The formation energy is relative to bcc Cs, hcp Tl, Mo's fitted energy and Cl₂'s fitted energy.", "Our list of phases has no other structure of this formula, so none was compared.", "r²SCAN+U+rVV10 can choose the wrong magnetic order, or give one to a crystal that really has none."], "caution": "Some of these results are doubtful; see the notes after them.", "values": {"formation_energy_eV_per_atom": -1.463, "energy_above_hull_meV_per_atom": 31, "band_gap_eV": 3.09, "gap_is_direct": false, "least_direct_gap_eV": 3.11, "density_g_per_cm3": 4.62, "volume_Å3_per_atom": 30.56, "magnetic_order": "ferromagnetic", "kind_of_order_is_decided_in_this_method": false, "net_moment_μB_per_formula_unit": 3.0, "formation_energy_with_spin_orbit_eV_per_atom": -1.427, "band_gap_with_spin_orbit_eV": 2.97, "dimensions_of_bonding": 3, "is_polar": false, "nearest_neighbours_Å": {"Mo–Cl": 2.47, "Tl–Cl": 3.06, "Cs–Cl": 3.35}, "neighbours": {"Cs": "6 Cl (2 at 3.35, 2 at 3.38 and 2 at 3.61 Å)", "Tl": "6 Cl at 3.06 to 3.27 Å [1 more Cl at 3.76 Å]", "Mo": "6 Cl (2 at 2.47 and 4 at 2.48 Å) [MoCl₆ octahedron]", "Cl1": "1 Mo at 2.48 Å, 2 Tl at 3.14 and 3.15 Å and 1 Cs at 3.35 Å", "Cl2": "1 Mo at 2.48 Å, 2 Tl at 3.17 and 3.27 Å and 1 Cs at 3.61 Å", "Cl3": "1 Mo at 2.47 Å, 2 Tl at 3.06 and 3.14 Å and 1 Cs at 3.38 Å"}, "lowest_mixture_of_other_formulas": [{"formula": "Cs3Mo2Cl9", "space_group": "P6_3/mmc", "share_of_atoms": 0.467, "formation_energy_eV_per_atom": -1.822, "structure_is_from": "the Materials Project"}, {"formula": "TlCl", "space_group": "Pm-3m", "share_of_atoms": 0.3, "formation_energy_eV_per_atom": -1.158, "structure_is_from": "the Materials Project"}, {"formula": "Tl3Mo2Cl9", "space_group": "R3m", "share_of_atoms": 0.233, "formation_energy_eV_per_atom": -1.269, "structure_is_from": "our own calculations"}], "energy_above_that_mixture_meV_per_atom": 31}, "structure": {"cell": {"a": 7.049, "b": 8.542, "c": 11.782, "beta": 120.51}, "sites": [["Cs", "2a", 0, 0, 0], ["Tl", "4e", 0.2073, 0.0656, 0.742], ["Mo", "2d", 0.5, 0, 0.5], ["Cl", "4e", 0.1745, 0.1447, 0.4722], ["Cl", "4e", 0.2608, 0.7291, 0.8867], ["Cl", "4e", 0.4422, 0.1079, 0.29]], "relaxed_in": "r²SCAN+U+rVV10 (U = 2.7 eV on Mo)", "before_relaxation": {"source": "a calculated one from the Alexandria database", "space_group": "P2_1/c", "cell": {"a": 7.31, "b": 8.523, "c": 12.887, "beta": 122.49}, "sites": [["Cs", "2a", 0, 0, 0], ["Tl", "4e", 0.2091, 0.0435, 0.7248], ["Mo", "2d", 0.5, 0, 0.5], ["Cl", "4e", 0.1951, 0.1488, 0.4823], ["Cl", "4e", 0.2526, 0.7255, 0.8977], ["Cl", "4e", 0.4135, 0.102, 0.299]]}}, "notes_on_the_results": {"notes": ["DFT reaches this structure both by itself and after a learned potential has taken the relaxation's first steps. No distortion of lower symmetry was looked for, except any that an order of spins or orbitals brings, so the crystal may be unstable against one.", "Through its 6 Cl, Tl shares edges with 1 Tl and 2 Mo, and corners with 4 Tl (Tl–Cl–Tl 109 to 142°) and 2 Mo. Through its 6 Cl, Mo shares edges with 4 Tl, and corners with 4 Tl. That count leaves out Cs.", "The magnetic order is undecided, since the lowest states are too close to rank with confidence. The spins lie 7.0 Å or more apart and hardly couple, so they would be paramagnetic at all but the lowest temperatures.", "The gap depends on the order: in r²SCAN+U+rVV10 and on the same k-points, another state, with opposed spins and no net moment, has a gap that is 0.25 eV wider.", "Occupations of the d shells' natural orbitals, out of 1 for each spin, with U = 2.7 eV on Mo: Mo, majority 0.99 × 3, 0.35, 0.34 and minority 0.28 × 2, 0.09 × 3.", "The band gap is indirect, from Γ to a point near k = (0.17, 0, −0.59). Both edges of the gap belong to the majority spin. The least direct gap within one spin lies at Γ. Here k is in the reciprocal axes of the conventional cell.", "The gap in r²SCAN+U+rVV10 may be too narrow, but a U on Mo or W can also open a gap in a crystal that is really a metal."]}, "run_times": {"relaxation_and_ground_state": ["The learned potential PET-MAD, first guess at the structure, which DFT may not use (20 atoms): 24 s on 4 vCPUs (AMD EPYC).", "Our DFT code, r²SCAN+U+rVV10 single point, 20 runs (spin-polarised): from 6 s (20 atoms, 18 k-points, light settings) to 58 s (40 atoms, 36 k-points) on 16 vCPUs, summing to 6.4 min.", "Our DFT code, r²SCAN+U+rVV10 single point, 2 runs (20 atoms, 12 k-points, light settings): 18 s and 43 s (spin-polarised) on 4 vCPUs (Intel Xeon).", "Our DFT code, r²SCAN+U+rVV10 relaxation, 3 runs (20 atoms, spin-polarised): from 10 s (12 k-points, 2 steps) to 20 s (12 k-points, 5 steps) on 16 vCPUs (Intel Xeon), summing to 50 s.", "Our DFT code, r²SCAN+U+rVV10 single point with band energies, 4 runs (20 atoms, spin-polarised): from 18 s (12 k-points, bands at 16 k-points) to 50 s (72 k-points, bands at 68 k-points) on 16 vCPUs (Intel Xeon), summing to 2.3 min.", "Our DFT code, r²SCAN+U+rVV10+SOC single point with band energies, 2 runs (20 atoms, 12 k-points): 40 s (bands at 16 k-points) and 52 s (with a search for the band edges over many further k-points) on 16 vCPUs (Intel Xeon).", "Together these used 3.0 vCPU-hours."]}}